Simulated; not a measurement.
{"material": "amorphous SiO₂/largely crystalline HfO₂ with an oxide layer of 75% P and 25% Pr", "family": "dipole layers between amorphous silica and largely crystalline hafnia", "design": {"dopant": "P", "codopant": "Pr", "share": 25}, "added_cations_1e14_per_cm2": {"P": 5.44, "Pr": 1.81}, "method": "Learned potentials made this structure. NEP89 quenched the two films, and PET-MAD relaxed them, and then, with every mass set to 25 u, melted the middle of the stack at 5000 K, held it at 3200 K for 4.5 ps, cooled it to 1400 K in 9 ps and then to 100 K, and relaxed it. r²SCAN in our DFT code at 500 eV (PAW, Γ point, dipole correction) then relaxed it for up to 12 steps, towards 0.12 eV/Å. Atoms tagged 0 stayed where the potentials put them, and those tagged 2 moved as one body. The undoped stacks' and crystalline oxides' values were calculated beforehand in our DFT code, with the same PAW files. A threshold shift is the vacuum step of a blank, which is the same stack with a layer of HfO₂, less this stack's. The learned potential is poor for open 4f shells, so it melted La in place of Pr, and only the DFT relaxation tells the two apart. There Pr is trivalent, with its 4f electrons held in the core, so their levels are left out of the gap. In trials with P alone, no chain of bonds joined the silica to the hafnia in 3 of 16 cells. The shift of such a cell is that of two separate faces with the oxide between them, and not of a bonded gate stack.", "check_against_measurements": "This method missed its check: for six elements, differences between mean shifts were 0.32 V off, where 0.25 was allowed and predicting no change gives 0.44. That supports a large change's direction, and not its size. The other quantities are unchecked. No measured shift was compared for P. No measured shift was compared for Pr.", "limits": "There is no silicon channel, gate metal or fixed charge, and the layer was put at the interface by hand. The potentials have no explicit long-range electrostatics. PET-MAD's energies favour large dipoles more than r²SCAN's do, so it probably exaggerates differences between layers. The slab's free faces can set its gap. The melt's height is fixed by an assumed volume for each oxide, which the added thickness mostly repeats.", "note": "This is one small glass. Its step scatters from glass to glass by 0.6 to 1.2 V, depending on the layer, so only the mean of many is a prediction. A state's shares are as our DFT code divides it among the atoms, and another division would give other shares.", "caution": "Some of these results are doubtful; see the notes after them.", "zero_of_the_shifts": "The blank only adds HfO₂ to HfO₂, which should shift nothing, yet its vacuum step lies 0.26 ± 0.05 V from that of the stack with no layer, for an unknown cause. So the zero of these shifts is unsure by about that much, and those from the blank were mostly more negative than the measured ones.", "threshold_shift_of_all_cells_V": {"mean": -0.481, "standard_error": 0.098, "cells": 127, "mean_from_the_stack_with_no_layer": -0.208}, "r2SCAN": {"vacuum_step_hafnia_less_silica_eV": -1.713, "slab_gap_eV": 4.302, "highest_filled_state_shares": {"O": 0.96, "Si": 0.0, "Hf": 0.02, "P": 0.02, "Pr": 0.01}, "lowest_empty_state_shares": {"O": 0.38, "Si": 0.0, "Hf": 0.62, "P": 0.0, "Pr": 0.0}, "threshold_shift_V": -0.183, "largest_force_left_eV_per_angstrom": 0.109, "dopants": {"P": {"effective_coordination_number": 3.93, "oxygen_bond_angstrom": 1.539, "share_of_its_oxygens_on_Si": 0.12, "share_of_its_oxygens_on_Hf": 0.67}, "Pr": {"effective_coordination_number": 7.09, "oxygen_bond_angstrom": 2.497, "share_of_its_oxygens_on_Si": 0.07, "share_of_its_oxygens_on_Hf": 0.67}}, "Si_O_Si_bridges": 45, "oxygens_on_one_Si": 6, "O_O_bonds": 0}, "structure_from_the_learned_potentials": {"cell_angstrom": [10.5, 10.5, 30.0], "elements": "O O O O Si Si O Si Si Si Si O O Si O O O O Si O O O Si O O O Si Si O Si Si Si Si O O O O Si O O O Si O Si O O O O Si O O O O O O Si Si O Si O O O O O Si O O O O Si O O Hf O O O O O O O O O O O O O O Hf O Hf O Hf O O Hf O O O O O Hf Hf O Hf O O O O O Hf O Hf Hf Hf O Hf O Hf O Hf O O O O O O Hf Hf Hf O Hf O O O Hf Hf Hf O O O O Hf Hf O O O P O P P O P O O O O O O O O O Pr P P O O O O O Pr", "tags": "11100110101111110100100100100100010101110111101110000011010011101010010111211112112221122211221212112121222222211222121212121112221211212112111211111111111111111111111111", "positions_angstrom": [[1.345, 2.876, 9.894], [0.21, 6.685, 13.058], [0.99, 4.361, 13.749], [1.158, 9.436, 7.204], [10.282, 9.322, 8.01], [6.85, 6.098, 12.241], [3.916, 0.643, 12.803], [3.871, 9.848, 6.518], [10.211, 3.483, 14.231], [7.702, 5.45, 6.47], [3.752, 0.24, 9.391], [4.111, 6.736, 10.756], [1.28, 5.17, 11.159], [9.492, 7.73, 13.074], [3.906, 8.572, 12.6], [9.223, 3.405, 12.927], [6.388, 6.367, 6.271], [0.019, 0.927, 11.167], [8.786, 3.986, 8.863], [4.925, 8.612, 6.348], [10.227, 4.694, 9.052], [4.45, 1.598, 8.84], [5.206, 7.167, 7.031], [8.179, 10.337, 10.788], [5.641, 7.363, 8.596], [8.546, 9.056, 5.43], [4.053, 6.984, 12.366], [4.771, 2.083, 7.327], [7.656, 3.997, 5.735], [1.171, 4.472, 9.707], [1.164, 9.407, 5.592], [3.706, 4.853, 7.927], [9.131, 0.048, 5.833], [4.871, 4.906, 9.072], [3.899, 6.18, 6.991], [8.279, 3.596, 10.346], [9.299, 10.493, 7.463], [7.932, 3.359, 11.929], [6.214, 9.996, 12.532], [5.492, 6.56, 12.993], [9.624, 7.906, 7.55], [9.761, 10.01, 10.903], [2.814, 6.182, 13.012], [7.464, 0.439, 12.144], [4.676, 10.009, 10.487], [0.422, 7.996, 5.184], [2.365, 0.53, 10.155], [6.675, 6.223, 10.638], [5.332, 6.305, 9.771], [3.931, 3.467, 7.095], [6.352, 2.299, 7.194], [4.395, 0.877, 6.283], [0.125, 0.099, 5.127], [2.744, 9.601, 5.334], [8.577, 0.421, 13.275], [1.442, 1.624, 10.874], [9.46, 7.758, 5.914], [10.007, 8.956, 12.112], [7.792, 2.586, 6.541], [8.871, 6.288, 5.694], [7.013, 4.53, 12.539], [7.064, 1.994, 11.944], [8.145, 6.976, 12.606], [8.246, 1.367, 5.551], [4.669, 9.893, 12.106], [8.867, 2.793, 7.752], [2.098, 2.169, 12.278], [2.251, 5.004, 8.625], [7.91, 5.144, 8.075], [1.332, 5.579, 12.732], [3.472, 9.816, 8.106], [10.412, 9.352, 9.593], [10.136, 0.087, 14.37], [2.004, 10.12, 17.534], [1.611, 9.445, 24.87], [5.865, 5.824, 20.579], [3.082, 7.8, 19.363], [7.806, 4.267, 19.484], [5.799, 9.371, 21.084], [6.854, 5.947, 24.873], [3.299, 9.473, 21.262], [4.363, 3.655, 16.474], [1.926, 7.695, 23.054], [9.669, 9.45, 24.821], [9.666, 5.954, 24.828], [6.131, 0.631, 19.275], [0.922, 3.384, 20.547], [5.706, 0.697, 24.442], [4.456, 4.204, 22.86], [8.298, 5.95, 23.351], [8.55, 9.375, 21.214], [4.584, 7.623, 20.712], [4.456, 0.697, 22.855], [7.182, 4.199, 23.058], [7.089, 6.126, 18.926], [7.181, 0.698, 23.057], [3.419, 5.854, 21.232], [4.412, 5.957, 24.818], [8.695, 6.036, 21.206], [8.51, 5.826, 17.242], [5.71, 4.199, 24.445], [4.759, 0.619, 20.761], [7.18, 7.699, 23.06], [4.682, 4.251, 20.791], [1.929, 0.697, 23.053], [9.708, 0.699, 22.867], [9.668, 2.448, 24.822], [6.855, 9.449, 24.873], [1.927, 4.201, 23.048], [3.044, 9.446, 23.337], [4.413, 9.45, 24.81], [9.882, 0.532, 20.856], [2.102, 9.588, 19.548], [0.464, 0.697, 24.448], [9.707, 4.201, 22.868], [5.706, 7.698, 24.446], [8.827, 0.251, 15.977], [0.464, 4.198, 24.449], [0.455, 5.969, 19.94], [0.461, 7.696, 24.452], [0.567, 9.356, 20.958], [1.61, 5.944, 24.872], [0.542, 8.209, 18.74], [1.611, 2.451, 24.864], [5.799, 5.533, 17.478], [3.155, 2.464, 20.982], [7.34, 2.257, 19.466], [3.047, 5.949, 23.34], [8.296, 9.449, 23.349], [4.413, 2.45, 24.809], [9.637, 4.38, 20.479], [6.855, 2.448, 24.869], [3.644, 0.38, 19.17], [8.661, 0.574, 19.361], [8.298, 2.448, 23.348], [9.933, 7.659, 20.598], [3.045, 2.45, 23.335], [5.854, 2.49, 20.991], [8.793, 2.444, 21.081], [9.709, 7.696, 22.867], [1.215, 1.059, 20.013], [1.805, 6.534, 18.377], [7.19, 9.414, 19.585], [4.456, 7.697, 22.857], [8.476, 7.727, 19.134], [2.907, 1.884, 14.694], [1.94, 2.456, 19.908], [2.405, 2.723, 18.532], [4.654, 4.514, 17.658], [2.588, 1.18, 13.424], [9.95, 3.935, 18.183], [9.733, 4.881, 17.023], [3.362, 9.7, 15.557], [5.925, 7.83, 19.119], [9.241, 8.43, 14.494], [7.424, 9.656, 17.497], [7.54, 1.846, 17.447], [0.047, 1.999, 14.685], [0.425, 5.876, 16.925], [1.526, 0.088, 13.45], [5.136, 3.585, 18.847], [3.963, 1.275, 16.79], [2.185, 9.166, 16.314], [7.447, 0.511, 16.658], [6.176, 0.572, 15.85], [3.428, 5.274, 18.249], [2.327, 7.699, 16.745], [0.792, 9.283, 15.629], [9.564, 4.23, 15.606], [9.416, 8.248, 16.84]]}, "structure_after_r2SCAN": {"cell_angstrom": [10.5, 10.5, 30.0], "elements": "O O O O Si Si O Si Si Si Si O O Si O O O O Si O O O Si O O O Si Si O Si Si Si Si O O O O Si O O O Si O Si O O O O Si O O O O O O Si Si O Si O O O O O Si O O O O Si O O Hf O O O O O O O O O O O O O O Hf O Hf O Hf O O Hf O O O O O Hf Hf O Hf O O O O O Hf O Hf Hf Hf O Hf O Hf O Hf O O O O O O Hf Hf Hf O Hf O O O Hf Hf Hf O O O O Hf Hf O O O P O P P O P O O O O O O O O O Pr P P O O O O O Pr", "tags": "11100110101111110100100100100100010101110111101110000011010011101010010111211112112221122211221212112121222222211222121212121112221211212112111211111111111111111111111111", "positions_angstrom": [[1.38, 2.832, 9.875], [0.209, 6.566, 12.942], [1.171, 4.314, 13.704], [1.158, 9.436, 7.204], [10.282, 9.322, 8.01], [6.916, 6.112, 12.226], [4.095, 0.707, 12.72], [3.871, 9.848, 6.518], [10.414, 3.384, 14.137], [7.702, 5.45, 6.47], [3.808, 0.217, 9.393], [4.151, 6.746, 10.753], [1.387, 5.12, 11.132], [9.572, 7.681, 13.04], [4.009, 8.602, 12.577], [9.391, 3.386, 12.862], [6.388, 6.367, 6.271], [0.115, 0.912, 11.229], [8.786, 3.986, 8.863], [4.925, 8.612, 6.348], [10.237, 4.667, 9.074], [4.45, 1.598, 8.84], [5.206, 7.167, 7.031], [8.276, 10.347, 10.84], [5.641, 7.363, 8.596], [8.546, 9.056, 5.43], [4.116, 7.011, 12.356], [4.771, 2.083, 7.327], [7.656, 3.997, 5.735], [1.194, 4.429, 9.695], [1.164, 9.407, 5.592], [3.706, 4.853, 7.927], [9.131, 0.048, 5.833], [4.877, 4.903, 9.065], [3.899, 6.18, 6.991], [8.29, 3.571, 10.343], [9.299, 10.493, 7.463], [8.043, 3.36, 11.947], [6.327, 9.973, 12.539], [5.544, 6.537, 12.975], [9.624, 7.906, 7.55], [9.848, 10.011, 10.926], [2.853, 6.245, 13.0], [7.58, 0.432, 12.217], [4.79, 10.0, 10.449], [0.422, 7.996, 5.184], [2.439, 0.489, 10.195], [6.701, 6.178, 10.625], [5.355, 6.294, 9.766], [3.931, 3.467, 7.095], [6.352, 2.299, 7.194], [4.395, 0.877, 6.283], [0.125, 0.099, 5.127], [2.744, 9.601, 5.334], [8.682, 0.351, 13.351], [1.532, 1.61, 10.888], [9.46, 7.758, 5.914], [10.138, 8.971, 12.159], [7.792, 2.586, 6.541], [8.871, 6.288, 5.694], [7.187, 4.571, 12.576], [7.183, 1.993, 12.045], [8.163, 7.082, 12.547], [8.246, 1.367, 5.551], [4.797, 9.901, 12.07], [8.867, 2.793, 7.752], [2.217, 2.175, 12.272], [2.251, 5.004, 8.625], [7.91, 5.144, 8.075], [1.425, 5.546, 12.689], [3.472, 9.816, 8.106], [10.444, 9.353, 9.594], [10.359, -0.047, 14.25], [2.393, 10.017, 17.446], [2.135, 9.216, 24.816], [6.381, 5.658, 20.546], [3.49, 7.566, 19.282], [8.25, 4.066, 19.402], [6.27, 9.158, 21.041], [7.378, 5.718, 24.818], [3.781, 9.251, 21.183], [4.857, 3.435, 16.348], [2.45, 7.465, 22.999], [10.193, 9.221, 24.766], [10.189, 5.725, 24.773], [6.647, 0.443, 19.289], [1.452, 3.243, 20.413], [6.23, 0.468, 24.387], [4.98, 3.975, 22.806], [8.822, 5.721, 23.296], [9.044, 9.159, 21.164], [5.023, 7.424, 20.636], [4.98, 0.468, 22.8], [7.705, 3.97, 23.003], [7.481, 5.926, 18.811], [7.704, 0.469, 23.002], [3.93, 5.631, 21.163], [4.936, 5.728, 24.764], [9.242, 5.805, 21.158], [8.847, 5.712, 17.153], [6.234, 3.969, 24.39], [5.224, 0.414, 20.688], [7.704, 7.47, 23.005], [5.244, 4.06, 20.76], [2.453, 0.468, 22.998], [10.232, 0.469, 22.812], [10.192, 2.219, 24.767], [7.379, 9.22, 24.818], [2.45, 3.972, 22.993], [3.568, 9.217, 23.282], [4.937, 9.22, 24.755], [10.385, 0.299, 20.797], [2.57, 9.382, 19.447], [0.987, 0.467, 24.393], [10.231, 3.972, 22.813], [6.229, 7.469, 24.391], [9.206, 0.086, 15.968], [0.988, 3.968, 24.394], [0.921, 5.813, 19.786], [0.985, 7.466, 24.397], [1.074, 9.131, 20.896], [2.134, 5.714, 24.817], [0.952, 8.091, 18.633], [2.134, 2.221, 24.81], [6.146, 5.39, 17.385], [3.652, 2.236, 20.904], [7.883, 2.029, 19.438], [3.57, 5.719, 23.285], [8.82, 9.22, 23.294], [4.937, 2.22, 24.754], [10.141, 4.207, 20.323], [7.378, 2.219, 24.814], [4.153, 0.127, 19.067], [9.176, 0.319, 19.287], [8.822, 2.219, 23.293], [10.405, 7.459, 20.515], [3.569, 2.221, 23.28], [6.361, 2.309, 20.912], [9.351, 2.232, 20.99], [10.232, 7.466, 22.812], [1.715, 0.866, 19.988], [2.199, 6.408, 18.172], [7.643, 9.191, 19.551], [4.979, 7.468, 22.802], [8.899, 7.511, 19.089], [3.072, 1.83, 14.678], [2.442, 2.256, 19.831], [2.887, 2.461, 18.436], [5.004, 4.36, 17.508], [2.76, 1.169, 13.383], [10.396, 3.881, 18.065], [10.084, 4.805, 16.902], [3.656, 9.65, 15.395], [6.344, 7.639, 19.05], [9.45, 8.319, 14.496], [7.794, 9.484, 17.46], [7.974, 1.675, 17.429], [0.241, 1.886, 14.521], [0.727, 5.842, 16.737], [1.761, 0.02, 13.359], [5.394, 3.523, 18.786], [4.289, 1.135, 16.682], [2.511, 9.099, 16.188], [7.824, 0.348, 16.638], [6.538, 0.444, 15.863], [3.701, 5.117, 17.865], [2.705, 7.635, 16.605], [1.093, 9.201, 15.556], [9.826, 4.095, 15.545], [9.781, 8.161, 16.808]]}, "notes_on_the_results": {"known_limit": "Where our DFT code holds a lanthanide's 4f shell in the core, it uses pslibrary's PAW files with an added f projector. That projector was set by agreement with VASP, so a repeat in VASP isn't wholly independent. "}, "run_times": ["melt and quench of 2 cells with the learned potential PET-MAD, 64 runs (170 atoms): 2,153 to 7,219 s each on 4 vCPUs (AMD EPYC, Intel Xeon).", "r²SCAN relaxation in our DFT code, 128 runs (170 atoms): 154 to 1,458 s each on 16 vCPUs (AMD EPYC, Intel Xeon).", "HSE06 single point in our DFT code, 4 runs (170 atoms): 589 to 889 s each on 16 vCPUs (AMD EPYC, Intel Xeon)."]}